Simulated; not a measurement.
{"formula": "Pr2SiO4(CO3)", "space_group": "P-1", "property": "band gap", "method": {"name": "HSE06, without phonons or spin–orbit coupling", "program": "our DFT code"}, "notes": ["Real 4f levels can lie within the gap, and absorb light below it.", "Coordinates of k are in the reciprocal axes of the conventional cell.", "The remaining notes are on the crystal's structure and ground state.", "Pr is calculated as trivalent, with its 4f electrons held in the core, so their moment and levels are left out. Its PAW file is pslibrary's, regenerated with an added f projector that was set by agreement with VASP.", "Pr's filled 4f level can really lie above the anions' bands, and narrow the gap greatly. Pr₂O₃'s measured optical gap is 3.9 eV (quoted by Boust et al., arXiv:2110.00400), while in our test HSE06 gave 5.3 with Pr's 4f shell frozen."], "structure": {"cell": {"a": 6.685, "b": 6.711, "c": 6.952, "alpha": 94.14, "beta": 117.47, "gamma": 91.15}, "sites": [["Pr", "2i", 0.215, 0.3639, 0.2895], ["Pr", "2i", 0.2479, 0.0968, 0.7907], ["Si", "2i", 0.2495, 0.8509, 0.2725], ["C", "2i", 0.3184, 0.5966, 0.7669], ["O", "2i", -0.0144, 0.2795, 0.8983], ["O", "2i", 0.1764, 0.7263, 0.7539], ["O", "2i", 0.1627, 0.0203, 0.3983], ["O", "2i", 0.2402, 0.4233, 0.6603], ["O", "2i", 0.3684, 0.9702, 0.1526], ["O", "2i", 0.4059, 0.6919, 0.4322], ["O", "2i", 0.4694, 0.3628, 0.1185]], "relaxed_in": "r²SCAN", "starting_structure": "a guess, made by putting other elements into another crystal's structure, and relaxing or resizing it with learned potentials"}, "values": {"band_gap_eV": 6.3, "gap_type": "indirect", "valence_top_at": "Γ", "conduction_bottom_at": "zone-boundary point k = (0, 0.5, 0)", "least_direct_gap_eV": 6.37, "least_direct_gap_at": "Γ"}, "ground_state": {"method": "r²SCAN", "program": "our DFT code", "energy_above_hull_meV_per_atom": 0, "band_gap_eV": 5.08, "magnetic_order_without_4f_moments": "none"}, "notes_on_the_results": {"on_the_method": {"known_error": "In our tests on 19 crystals other than halides to which it gave over 6 eV, HSE06 missed the measured gap, mostly an edge of absorption, by 0.65 eV on average, and was usually too narrow."}}, "run_times": {"this_property": ["Our DFT code, HSE06 single point with band energies (22 atoms, 3×3×3 k-mesh, bands at 7 k-points): 3.4 min on 16 vCPUs (Intel Xeon)."]}}